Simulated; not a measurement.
{"formula": "TaRh2Cu", "space_group": "P4/mmm", "property": "electric field gradients and quadrupole couplings", "method": {"name": "r²SCAN", "program": "dft", "known_error": "In our tests on 74 crystals, 83 quadrupole couplings of various elements lay typically 10% from the measured ones, and within 25% four times in five, though small ones can be far off."}, "notes": ["The gradients are for atoms at rest. Vzz is the tensor's principal value of largest size. A coupling is the size of eQVzz/h, for the isotope's tabulated quadrupole moment Q (Stone, IAEA, INDC(NDS)-0833, 2021).", "Spin–orbit coupling is left out, which can move the gradients at and beside Ta. In our tests it moved some heavy elements' by next to nothing, and Bi's in Bi₂Se₃ by over half."], "caution": "Some of these results are doubtful; see the notes after them.", "values": {"sites": {"Ta": {"Vzz_1e21_V_per_m2": -2.22, "asymmetry": 0.0, "isotope": "181Ta", "quadrupole_coupling_size_MHz": 170, "highest_NQR_line_MHz": 36.4}, "Rh": {"Vzz_1e21_V_per_m2": -7.87, "asymmetry": 0.88}, "Cu": {"Vzz_1e21_V_per_m2": -3.07, "asymmetry": 0.0, "Vzz_axis": "along c", "isotope": "63Cu", "quadrupole_coupling_size_MHz": 16.4, "highest_NQR_line_MHz": 8.18}}}, "structure": {"cell": {"a": 3.987, "c": 3.523}, "sites": [["Ta", "1a", 0, 0, 0], ["Rh", "2e", 0, 0.5, 0.5], ["Cu", "1c", 0.5, 0.5, 0]], "relaxed_in": "r²SCAN", "starting_structure": "a calculated one from the Open Quantum Materials Database"}, "ground_state": {"method": "r²SCAN", "program": "dft", "energy_above_hull_meV_per_atom": 0, "magnetic_order": "none"}, "notes_on_the_results": {"notes": ["By Löwdin's projections, Cu's d orbitals hold 9.67 electrons, and dxy + dx²−y² − (dxz + dyz)/2 − dz² is −0.05, with z along the axis of Vzz. These counts move charge from anions to cations, so they compare only between sites with like neighbours, and to about 0.03 electron. A positive imbalance makes Vzz more positive, but uneven p orbitals, which aren't counted, often outweigh it.", "At Ta and Rh, a coarser mesh of k-points may change the gradient by up to a quarter, or by 0.04 × 10²¹ V/m² where it is small.", "Where the asymmetry is near 1, Vzz's sign and axis say little."]}, "run_times": {"this_property": ["r²SCAN single point with electric field gradients (4 atoms, 17,248 k-points): 17 s on 16 vCPUs (AMD EPYC).", "r²SCAN single point with electric field gradients (4 atoms, 7,168 k-points): 28 s on 4 vCPUs (AMD EPYC).", "r²SCAN single point (4 atoms, 3,744 k-points): 23 s on 4 vCPUs (AMD EPYC).", "Together these used 7.9 vCPU-minutes."]}}